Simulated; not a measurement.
{"formula": "MgRu4Sn6", "space_group": "I-42m", "property": "Mössbauer parameters", "of": {"nucleus": "99Ru"}, "method": {"name": "r²SCAN", "program": "dft", "known_error": "In our tests its isomer shifts missed 11 measured ones by 0.06 mm/s on average, of a range of 1.9."}, "notes": ["The parameters are for atoms at rest. Velocities are for the γ ray of 89.4 keV. The coupling is eQVzz, for the excited level's tabulated quadrupole moment Q of +231 mb (Stone, IAEA, INDC(NDS)-0833, 2021).", "The isomer shift is against Ru metal, from the density at the nucleus by a straight line that is fitted to the measured shifts of 11 sites. Four of those are complex ions, which we calculated in salts of our own choice. We haven't compared this nucleus's calculated couplings with measured ones.", "Spin–orbit coupling is left out, which can move the gradients at and beside Sn. In our tests it moved some heavy elements' by next to nothing, and Bi's in Bi₂Se₃ by over half."], "structure": {"cell": {"a": 6.771, "c": 10.004}, "sites": [["Mg", "2a", 0, 0, 0], ["Ru", "8i", 0.1708, 0.1708, 0.4203], ["Sn", "4c", 0, 0.5, 0], ["Sn", "8i", 0.1727, 0.1727, 0.7127]], "relaxed_in": "r²SCAN", "starting_structure": "a calculated one from the Alexandria database"}, "values": {"sites": {"Ru": {"isomer_shift_mm_per_s": -0.51, "quadrupole_coupling_mm_per_s": 0.62, "Vzz_1e21_V_per_m2": 8.04, "asymmetry": 0.64, "Vzz_axis": "at 88° to its shortest bond (to Sn)"}}}, "ground_state": {"method": "r²SCAN", "program": "dft", "energy_above_hull_meV_per_atom": 45, "magnetic_order": "none"}, "notes_on_the_results": {"notes": ["By Löwdin's projections, Ru's d orbitals hold 7.63 electrons, and dxy + dx²−y² − (dxz + dyz)/2 − dz² is −0.05, with z along the axis of Vzz. These counts move charge from anions to cations, so they compare only between sites with like neighbours, and to about 0.03 electron. A positive imbalance makes Vzz more positive, but uneven p orbitals, which aren't counted, often outweigh it."]}, "run_times": {"this_property": ["r²SCAN single point with electric field gradients (11 atoms, 800 k-points): 17 s on 16 vCPUs (AMD EPYC).", "r²SCAN single point with electric field gradients (11 atoms, 432 k-points): 28 s on 4 vCPUs (AMD EPYC).", "r²SCAN single point (11 atoms, 432 k-points): 46 s on 4 vCPUs (AMD EPYC).", "Together these used 9.5 vCPU-minutes."]}}